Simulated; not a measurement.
{"formula": "MgAgAl3", "space_group": "P-1", "property": "Bader charges", "method": {"name": "r²SCAN, with Bader's analysis of the density", "program": "our DFT code", "known_error": "In our tests on over 100 crystals, our DFT code's and VASP's mean charges of an element differed by 0.01 e in the median, and by about 0.3 e at most, in perchlorates, where our DFT code's match a calculation with all the electrons."}, "notes": ["Sites are numbered by element in the order of the structure's list, and are given only where an element's atoms differ by 0.05 e or more.", "A Bader charge is not an oxidation state: in a salt it's usually smaller, and in an alloy it also counts how the atoms share the space.", "Our own script averages the atoms' charges, and gives any maximum of the density on a bond between two like atoms of a non-metal or metalloid to those atoms.", "Electrons between the atoms, as in an electride, count as an atom's unless the density has a maximum there.", "The remaining notes are on the crystal's structure and ground state.", "The crystal's structure is within 0.1 Å of space group C2/m."], "caution": "The crystal's structure or ground state is in some doubt; see the notes after the results.", "values": {"mean_charges_e": {"Mg": 1.55, "Ag": -1.55, "Al": 0.0}, "charges_of_unlike_sites_e": {"Ag1": -1.65, "Ag2": -1.45}, "mean_basin_volumes_Å3": {"Mg": 6.8, "Ag": 25.4, "Al": 19.0}}, "structure": {"cell": {"a": 5.425, "b": 5.336, "c": 6.94, "alpha": 75.75, "beta": 66.99, "gamma": 89.79}, "sites": [["Mg", "2i", 0.4279, 0.2139, 0.1451], ["Ag", "1a", 0, 0, 0], ["Ag", "1c", 0, 0.5, 0], ["Al", "2i", 0.1059, 0.6629, 0.3064], ["Al", "2i", 0.1986, 0.8829, 0.6001], ["Al", "2i", 0.4107, 0.3357, 0.6931]], "relaxed_in": "r²SCAN", "starting_structure": "a calculated one from the Alexandria database"}, "ground_state": {"method": "r²SCAN", "program": "our DFT code", "energy_above_hull_meV_per_atom": 109, "magnetic_order": "none"}, "notes_on_the_results": {"notes": ["The remaining notes are on the crystal's structure and ground state.", "The crystal's relaxation moved far from the starting structure.", "Another structure of this formula, one built by analogy with a form of SrAgAl₃, in space group I4mm, lies 24 meV per atom below the crystal."]}, "run_times": {"this_property": ["Our DFT code, r²SCAN single point with Bader charges (10 atoms, 567 k-points): 26 s on 16 vCPUs (Intel Xeon)."]}}